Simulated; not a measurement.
{"formula": "Pd4Au3Ga2", "space_group": "C2/m", "property": "electric field gradients and quadrupole couplings", "method": {"name": "r²SCAN", "program": "our DFT code", "known_error": "These runs use's own PAW data, which differ from the ground state's."}, "notes": ["The gradients are for atoms at rest. Vzz is the tensor's principal value of largest size. A coupling is the size of eQVzz/h, for the isotope's tabulated quadrupole moment Q (Stone, IAEA, INDC(NDS)-0833, 2021). A site's number counts its element's sites in the structure's order.", "Spin–orbit coupling is left out, which can move the gradients at and beside Au. In our tests it moved some heavy elements' by next to nothing, and Bi's in Bi₂Se₃ by over half."], "caution": "Some of these results are doubtful; see the notes after them.", "structure": {"cell": {"a": 8.57, "b": 3.881, "c": 8.678, "beta": 99.15}, "sites": [["Pd", "4i", 0.0181, 0, 0.3151], ["Pd", "4i", 0.3175, 0, 0.1198], ["Au", "2a", 0, 0, 0], ["Au", "4i", 0.3427, 0, 0.4469], ["Ga", "4i", 0.33, 0, 0.7834]], "relaxed_in": "r²SCAN", "starting_structure": "a calculated one from the Alexandria database"}, "values": {"sites": {"Pd1": {"Vzz_1e21_V_per_m2": -3.68, "asymmetry": 0.2, "isotope": "105Pd", "quadrupole_coupling_size_MHz": 58.7, "highest_NQR_line_MHz": 17.5}, "Pd2": {"Vzz_1e21_V_per_m2": -3.48, "asymmetry": 0.82, "isotope": "105Pd", "quadrupole_coupling_size_MHz": 55.5, "highest_NQR_line_MHz": 15.1}, "Au1": {"Vzz_1e21_V_per_m2": 15.0, "asymmetry": 0.22, "Vzz_axis": "along b", "isotope": "197Au", "quadrupole_coupling_size_MHz": 199, "highest_NQR_line_MHz": 100}, "Au2": {"Vzz_1e21_V_per_m2": -6.64, "asymmetry": 0.12, "Vzz_axis": "along its bonds to Au and Pd", "isotope": "197Au", "quadrupole_coupling_size_MHz": 87.8, "highest_NQR_line_MHz": 44.0}, "Ga": {"Vzz_1e21_V_per_m2": 8.26, "asymmetry": 0.36, "isotope": "69Ga", "quadrupole_coupling_size_MHz": 34.1, "highest_NQR_line_MHz": 17.4}}}, "ground_state": {"method": "r²SCAN", "program": "our DFT code", "energy_above_hull_meV_per_atom": 79, "magnetic_order": "none"}, "notes_on_the_results": {"notes": ["By Löwdin's projections in our DFT code, Au1's d orbitals hold 9.68 electrons, and dxy + dx²−y² − (dxz + dyz)/2 − dz² is −0.02, with z along the axis of Vzz; Au2's d orbitals hold 9.71 electrons, and dxy + dx²−y² − (dxz + dyz)/2 − dz² is +0.01, with z along the axis of Vzz. These counts move charge from anions to cations, so they compare only between sites with like neighbours, and to about 0.03 electron. A positive imbalance makes Vzz more positive, but uneven p orbitals, which aren't counted, often outweigh it.", "The gradient at Pd1 and Pd2 is what is left of large parts that cancel. In our repeats of gradients over 0.3 × 10²¹ V/m² that passed our other checks, our DFT code's and VASP's sizes differed by over a quarter at 3 of 36 sites of Pd.", "The gradient at Au1 and Au2 is less sure than the known error says. Those of linear gold(I) were 11 to 38% too small, and those of square-planar gold(III) up to 1.9 mm/s off, most of all where the measured one is near zero.", "At Pd1, Pd2 and Ga, a coarser mesh of k-points may change the gradient by up to a quarter, or by 0.04 × 10²¹ V/m² where it is small.", "Where the asymmetry is near 1, Vzz's sign and axis say little."]}, "run_times": {"this_property": ["Our DFT code, r²SCAN single point with electric field gradients (9 atoms, 2,880 k-points): 87 s on 16 vCPUs (Intel Xeon).", "Our DFT code, r²SCAN single point with electric field gradients on a coarser k-mesh as a check (9 atoms, 1,296 k-points): 64 s on 4 vCPUs (Intel Xeon).", "Our DFT code, r²SCAN single point (9 atoms, 588 k-points): 24 s on 16 vCPUs (Intel Xeon).", "Together these used 34 vCPU-minutes."]}}